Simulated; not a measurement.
{"formula": "Sc5CoPd2", "space_group": "Pbam", "property": "magnetic ordering temperature, exchange couplings and magnons", "method": {"name": "r²SCAN linear response, with a classical Monte Carlo", "program": "The DFT code and UppASD 6.0.2"}, "notes": ["The spins are turned slightly, with all the electrons free to relax, and the energy is mapped on E = −Σ J e·e over pairs of unit vectors, so a positive J favours parallel spins.", "The model leaves out anisotropy, which can hold a collinear order against a small gain.", "The Curie–Weiss temperature is much rougher than an ordering temperature, and can have the wrong sign where couplings compete.", "A coupling's neighbours are the number of such pairs that an atom of its first site has, on average.", "An element's sites are numbered as they come in the structure.", "The remaining notes are on the crystal's structure and ground state.", "r²SCAN puts the magnetic metals Cr, Fe and Co too low in energy beside many of their compounds, so one that has been made can seem unstable, most of all where that element is among its competing phases.", "r²SCAN can give a metal moments that are too large, or that the real one lacks, and can choose the wrong order."], "caution": "Some of these results are doubtful; see the notes after them.", "values": {"neel_temperature_K": null, "mean_field_temperature_K": null, "curie_weiss_temperature_K": 80, "model_keeps_the_order": false, "magnon_bandwidth_meV": null, "mean_spins_with_what_they_induce_μB": {"Co": 0.7}, "chief_couplings": [{"pair": "Co–Co", "distance_Å": 4.57, "neighbours": 2, "spins": "parallel", "J_meV": -1.78}, {"pair": "Co–Co", "distance_Å": 5.9, "neighbours": 2, "spins": "parallel", "J_meV": 1.9}, {"pair": "Co–Co", "distance_Å": 6.31, "neighbours": 4, "spins": "opposed", "J_meV": 1.13}, {"pair": "Co–Co", "distance_Å": 7.46, "neighbours": 4, "spins": "parallel", "J_meV": 2.33}, {"pair": "Co–Co", "distance_Å": 7.79, "neighbours": 8, "spins": "opposed", "J_meV": -0.49}, {"pair": "Co–Co", "distance_Å": 9.15, "neighbours": 2, "spins": "parallel", "J_meV": 4.67}, {"pair": "Co–Co", "distance_Å": 10.46, "neighbours": 4, "spins": "opposed", "J_meV": -0.62}]}, "structure": {"cell": {"a": 5.897, "b": 11.158, "c": 4.575}, "sites": [["Sc", "2a", 0, 0, 0], ["Sc", "4g", 0.1497, 0.283, 0], ["Sc", "4h", 0.1661, 0.6068, 0.5], ["Co", "2c", 0, 0.5, 0], ["Pd", "4h", 0.1398, 0.8722, 0.5]], "relaxed_in": "r²SCAN", "starting_structure": "a calculated one from the Alexandria database"}, "ground_state": {"method": "r²SCAN", "program": "dft", "energy_above_hull_meV_per_atom": 51, "magnetic_order": "antiferromagnetic", "kind_of_order_is_decided_in_this_method": false}, "notes_on_the_results": {"notes": ["In this calculation it is a metal. The moment on Sc3 (0.17 μB) counts as induced, and not as a spin. Induced moments are by Hirshfeld's partitioning.", "All of one atom's couplings add up to: Co +21.1 meV. In such a sum each counts as positive where it favours this order. The model fades them out between 12 and 24 Å, and each sum is of the faded ones, though the chief couplings are given whole. In the model, parallel spins lie 0.21 meV per spin above this order, with the structure held.", "Cooled in UppASD, the model ends in a spiral or canted state, 0.07 meV per spin below this order. That gain is 0.7% of the cooled state's energy. In that state the Co–Co pairs at 4.57 Å that are parallel in this order have a mean cosine of −0.30, and the Co–Co pairs at 6.31 Å that are opposed in this order have a mean cosine of −0.03.", "In a classical Monte Carlo (UppASD) the cooled state orders at 48 K, against 82 K in mean field. Since that state isn't the collinear order that was calculated, neither of its temperatures is given as a value. Couplings from small turns may not hold so far from the calculated order, so they suggest only that turning some spins would lower it. Moments this small change their size as they turn, which the model leaves out, so the temperatures may be wrong by a factor of two or more.", "The response is on a k-mesh of 396 points, with a smearing of 0.1 eV.", "A metal's distant couplings converge slowly. In our test on 142 metals of up to 16 atoms, by the force theorem, a k-mesh 1.5 times as fine, with the couplings faded out by 36 Å, changed the mean-field temperature by a median 1%. It changed those stiffnesses and magnon speeds that we would give as values by a median 3%, and one in ten by over 14%, and it reversed the order's stability against small turns in 9 of the metals.", "The remaining notes are on the crystal's structure and ground state.", "The magnetic order is undecided, since the lowest states are too close to rank with confidence."]}, "run_times": {"this_property": ["r²SCAN single point (16 atoms, 48 k-points, spin-polarised, light settings): 37 s on 4 vCPUs (Intel Xeon).", "r²SCAN single point with exchange couplings (16 atoms, 396 k-points, spin-polarised): 22 min on 16 vCPUs (Intel Xeon).", "UppASD, classical Heisenberg Monte Carlo temperature scan with the model's ground state (2 spins and 382 couplings per cell, supercells of some thousands of spins): 3.8 min on 2 vCPUs (Intel Xeon).", "Together these used 6.0 vCPU-hours."]}}